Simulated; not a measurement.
{"formula": "Cd2Sb2O7", "space_group": "Imma", "property": "relaxed structure and formation energy", "method": {"name": "r²SCAN", "program": "dft", "known_error": "On oxides and halides in our tests, it missed measured formation enthalpies by 0.07 eV per atom and volumes by 1% on average. Its competing phases and elements may have used any of our builds. Put on one zero, their energies agreed within 0.13 meV per atom in nine of ten, but about one magnetic run in fifty ended in another state."}, "notes": ["A learned potential took the relaxation's first steps, and DFT finished it. No distortion of lower symmetry was looked for, except any that an order of spins or orbitals brings, so the crystal may be unstable against one.", "The values with spin–orbit coupling rest on a further run, with no atom moved. All the others leave it out.", "The hull is built from a list of measured and predicted phases of these elements, in the same method. Most of those were relaxed by a learned potential and then loosely by DFT, which in a few left the potential's cell as it was.", "A label such as Cd1 counts that element's sites, in the structure's order.", "The formation energy is relative to hcp Cd, rhombohedral Sb and O₂ molecules.", "A real form can lie above another if it is made at high pressure or temperature. DFT can also misrank two forms, as r²SCAN puts rutile above anatase, and hcp Co above bcc.", "The gap of an oxide of Zn, Cd, In or tetravalent Sn in r²SCAN is often half the real one."], "values": {"formation_energy_eV_per_atom": -1.536, "energy_above_hull_meV_per_atom": 12, "cohesive_energy_eV_per_atom": 4.0, "band_gap_eV": 1.51, "gap_is_direct": true, "least_direct_gap_eV": 1.51, "density_g_per_cm3": 7.04, "volume_Å3_per_atom": 12.44, "magnetic_order": "none", "formation_energy_with_spin_orbit_eV_per_atom": -1.527, "band_gap_with_spin_orbit_eV": 1.51, "least_direct_gap_with_spin_orbit_eV": 1.51, "dimensions_of_bonding": 3, "is_polar": false, "nearest_neighbours_Å": {"Sb–O": 1.95, "Cd–O": 2.18}, "neighbours": {"Cd1": "8 O (2 at 2.18, 4 at 2.49 and 2 at 2.80 Å, the nearest two 180° apart) [CdO₈ hexagonal bipyramid]", "Cd2": "8 O (4 at 2.40 and 4 at 2.70 Å) [distorted CdO₈ cube]", "Sb1": "6 O (4 at 1.98 and 2 at 2.01 Å) [SbO₆ octahedron, angles 82 to 98°]", "Sb2": "6 O (2 at 1.95 and 4 at 1.96 Å) [SbO₆ octahedron, angles 84 to 96°]", "O1": "2 Sb at 1.95 Å (137° apart) and 2 Cd at 2.80 Å", "O2": "1 Sb at 2.01 Å and 3 Cd (1 at 2.18 and 2 at 2.40 Å)", "O3": "2 Sb at 1.96 and 1.98 Å (135° apart) and 2 Cd at 2.49 and 2.70 Å"}, "shortest_distances_of_other_pairs_Å": {"Cd–Cd": 3.62, "Cd–Sb": 3.62, "Sb–Sb": 3.62}, "lowest_mixture_of_other_formulas": [{"formula": "CdSb2O6", "space_group": "P-31m", "share_of_atoms": 0.818, "formation_energy_eV_per_atom": -1.543, "structure_is_from": "the Materials Project"}, {"formula": "CdO", "space_group": "Fm-3m", "share_of_atoms": 0.182, "formation_energy_eV_per_atom": -1.257, "structure_is_from": "the Materials Project"}], "energy_above_that_mixture_meV_per_atom": -45}, "structure": {"cell": {"a": 7.244, "b": 10.228, "c": 7.388}, "sites": [["Cd", "4a", 0, 0, 0], ["Cd", "4c", 0.25, 0.25, 0.25], ["Sb", "4b", 0, 0, 0.5], ["Sb", "4d", 0.25, 0.25, 0.75], ["O", "4e", 0, 0.25, 0.8468], ["O", "8h", 0, 0.0968, 0.2633], ["O", "16j", 0.2065, 0.1177, 0.5634]], "relaxed_in": "r²SCAN", "before_relaxation": {"source": "a calculated one from the Materials Project", "space_group": "Imma", "cell": {"a": 7.251, "b": 10.233, "c": 7.398}, "sites": [["Cd", "4a", 0, 0, 0], ["Cd", "4c", 0.25, 0.25, 0.25], ["Sb", "4b", 0, 0, 0.5], ["Sb", "4d", 0.25, 0.25, 0.75], ["O", "4e", 0, 0.25, 0.8468], ["O", "8h", 0, 0.0968, 0.2641], ["O", "16j", 0.2066, 0.1177, 0.5633]]}}, "notes_on_the_results": {"notes": ["Through its 8 O, Cd1 shares edges with 4 Cd and 6 Sb, and corners with 2 Cd and 2 Sb. Through its 8 O, Cd2 shares edges with 6 Cd and 6 Sb. Through its 6 O, Sb1 shares edges with 6 Cd, and corners with 2 Cd and 4 Sb (Sb–O–Sb 135°). Through its 6 O, Sb2 shares edges with 6 Cd, and corners with 6 Sb (Sb–O–Sb 135 to 137°).", "The crystal lies 12 meV per atom above another structure of this formula, one from the Materials Project in space group Fd-3m. That structure has a formation energy of −1.547 eV per atom and 12.4 Å³ per atom, and is listed with 22 atoms in its primitive cell. On its own mesh of k-points, that structure's gap is 1.3 eV in r²SCAN. The Materials Project or the COD lists a sample in that space group.", "The relaxed crystal is itself among the listed phases, one from the Materials Project, and the Materials Project or the COD lists a sample in its space group.", "No moments survive from a start with parallel spins.", "The band gap is direct, at Γ."]}, "run_times": {"relaxation_and_ground_state": ["The learned potential PET-MAD, first guess at the structure, which DFT may not use (22 atoms): 11 s on 4 vCPUs (Intel Xeon).", "r²SCAN single point, 3 runs (22 atoms): from 9 s (3×3×3 k-mesh) to 21 s (45 k-points, spin-polarised) on 4 vCPUs (AMD EPYC), summing to 48 s.", "r²SCAN relaxation (22 atoms, 45 k-points, 5 steps): 9 s on 16 vCPUs (AMD EPYC).", "r²SCAN single point with band energies (22 atoms, 45 k-points, bands at 54 k-points): 11 s on 16 vCPUs (AMD EPYC).", "r²SCAN single point with band energies (22 atoms, 45 k-points, bands at 4 k-points): 12 s on 4 vCPUs (AMD EPYC).", "r²SCAN+SOC single point with band energies (22 atoms, 3×3×3 k-mesh, bands at 8 k-points): 13 s on 16 vCPUs (AMD EPYC).", "Together these used 14 vCPU-minutes."]}}